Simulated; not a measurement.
{"formula": "ScInTe2", "space_group": "R-3m", "property": "band gap", "method": {"name": "HSE06, without phonons or spin–orbit coupling, but for the values that name the coupling", "program": "dft", "known_error": "In our tests HSE06 closed several narrow gaps, of up to 0.3 eV, and an optical one of 0.75 eV. A zero can also be false where the real crystal has a lower symmetry."}, "notes": ["The calculation keeps the crystal's symmetry, so it could miss a gap that needs orbitals or charges to order, or atoms to pair."], "structure": {"cell": {"a": 4.198, "c": 23.67}, "sites": [["Sc", "3a", 0, 0, 0], ["In", "3b", 0, 0, 0.5], ["Te", "6c", 0, 0, 0.2627]], "relaxed_in": "r²SCAN+rVV10", "starting_structure": "a calculated one, made by putting other elements into a structure from the Materials Project or the Crystallography Open Database and relaxing it with the learned potential PET-OMat"}, "values": {"band_gap_eV": 0.0, "band_gap_with_spin_orbit_eV": 0.0}, "ground_state": {"method": "r²SCAN+rVV10", "program": "dft", "energy_above_hull_meV_per_atom": 21, "band_gap_eV": 0.0, "band_gap_with_spin_orbit_eV": 0.0, "magnetic_order": "none"}, "notes_on_the_results": {"notes": ["The valence and conduction bands overlap, by at least 0.31 eV.", "When HSE06 is made self-consistent with spin–orbit coupling, any gap is still under 0.05 eV."]}, "run_times": {"this_property": ["HSE06 single point with band energies (4 atoms, 196 k-points, bands at 4 k-points): 34 s on 16 vCPUs (AMD EPYC).", "HSE06+SOC single point with band energies (4 atoms, 196 k-points, bands at 3 k-points): 4.5 min on 16 vCPUs (AMD EPYC).", "Together these used 82 vCPU-minutes."]}}